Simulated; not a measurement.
{"formula": "Ti4Ni3Ir", "space_group": "R-3m", "property": "relaxed structure and formation energy", "method": {"name": "r²SCAN", "program": "dft", "known_error": "On magnetic metals in our tests, it missed measured formation enthalpies by 0.08 eV per atom and volumes by 2% on average. Its competing phases and elements may have used any of our builds. Put on one zero, their energies agreed within 0.13 meV per atom in nine of ten, but about one magnetic run in fifty ended in another state."}, "notes": ["A learned potential took the relaxation's first steps, and DFT finished it. No distortion of lower symmetry was looked for, except any that an order of spins or orbitals brings, so the crystal may be unstable against one.", "The values with spin–orbit coupling rest on a further run, with no atom moved and the spins started along c. All the others leave it out.", "The hull is built from a list of measured and predicted phases of these elements, in the same method. Most of those were relaxed by a learned potential and then loosely by DFT, which in a few left the potential's cell as it was.", "In our tests the cohesive energies of 22 transition metals missed by 0.4 eV per atom on average, and a compound carries its elements' errors in proportion.", "The states at the Fermi level are averaged over about 0.1 eV.", "A label such as Ti1 counts that element's sites, in the structure's order.", "The formation energy is relative to ω-Ti (lower in r²SCAN than its usual form), ferromagnetic fcc Ni and fcc Ir.", "Our list of phases has no other structure of this formula, so none was compared."], "caution": "Some of these results are doubtful; see the notes after them.", "values": {"formation_energy_eV_per_atom": -0.516, "energy_above_hull_meV_per_atom": 43, "cohesive_energy_eV_per_atom": 5.49, "band_gap_eV": 0.0, "states_at_fermi_level_per_eV_per_atom": 1.06, "unenhanced_sommerfeld_coefficient_mJ_per_K2_per_mol_of_atoms": 2.5, "density_g_per_cm3": 8.43, "volume_Å3_per_atom": 13.78, "magnetic_order": "antiferromagnetic", "kind_of_order_is_decided_in_this_method": false, "net_moment_μB_per_formula_unit": 0.0, "formation_energy_with_spin_orbit_eV_per_atom": -0.517, "band_gap_with_spin_orbit_eV": 0.0, "states_at_fermi_level_with_spin_orbit_per_eV_per_atom": 1.03, "dimensions_of_bonding": 3, "is_polar": false, "nearest_neighbours_Å": {"Ti–Ni": 2.51, "Ti–Ir": 2.65}, "neighbours": {"Ti1": "5 Ni (1 at 2.51 and 4 at 2.53 Å), 3 Ir at 2.65 Å and 6 Ti (3 at 3.02 and 3 at 3.16 Å)", "Ti2": "7 Ni (3 at 2.58, 1 at 2.72 and 3 at 2.73 Å), 1 Ir at 2.73 Å and 6 Ti (3 at 2.90 and 3 at 3.02 Å)", "Ni1": "8 Ti (2 at 2.51 and 6 at 2.58 Å) [cube]", "Ni2": "8 Ti (4 at 2.53, 1 at 2.72 and 3 at 2.73 Å) and 3 Ir at 2.91 Å", "Ir": "8 Ti (6 at 2.65 and 2 at 2.73 Å) and 6 Ni at 2.91 Å"}, "shortest_distances_of_other_pairs_Å": {"Ni–Ni": 3.14}, "lowest_mixture_of_other_formulas": [{"formula": "Ti2Ir", "space_group": "I4/mmm", "share_of_atoms": 0.375, "formation_energy_eV_per_atom": -0.781, "structure_is_by_analogy": true}, {"formula": "TiNi", "space_group": "Cmcm", "share_of_atoms": 0.375, "formation_energy_eV_per_atom": -0.4, "structure_is_from": "the Materials Project"}, {"formula": "TiNi3", "space_group": "P6_3/mmc", "share_of_atoms": 0.25, "formation_energy_eV_per_atom": -0.465, "structure_is_from": "the Materials Project"}], "energy_above_that_mixture_meV_per_atom": 43}, "structure": {"cell": {"a": 4.267, "c": 20.974}, "sites": [["Ti", "6c", 0, 0, 0.1197], ["Ti", "6c", 0, 0, 0.3699], ["Ni", "3a", 0, 0, 0], ["Ni", "6c", 0, 0, 0.2403], ["Ir", "3b", 0, 0, 0.5]], "relaxed_in": "r²SCAN", "before_relaxation": {"source": "a calculated one from the Alexandria database", "space_group": "R-3m", "cell": {"a": 4.29, "c": 21.115}, "sites": [["Ti", "6c", 0, 0, 0.1208], ["Ti", "6c", 0, 0, 0.3714], ["Ni", "3a", 0, 0, 0], ["Ni", "6c", 0, 0, 0.2437], ["Ir", "3b", 0, 0, 0.5]]}}, "notes_on_the_results": {"notes": ["The magnetic order is undecided, since the lowest states are too close to rank with confidence. DFT often gives a metal weak moments that the real one lacks, so this one's may not be real."]}, "run_times": {"relaxation_and_ground_state": ["The learned potential PET-OMat, first guess at the structure, which DFT may not use (8 atoms): 5 s on 4 vCPUs (AMD EPYC).", "r²SCAN single point, 18 runs: from 12 s (8 atoms, 108 k-points, spin-polarised) to 2.1 min (8 atoms, 864 k-points, spin-polarised) on 4 vCPUs (Intel Xeon), summing to 12 min.", "r²SCAN single point, 2 runs (16 atoms, spin-polarised): 18 s (128 k-points, light settings) and 28 s (432 k-points) on 16 vCPUs (Intel Xeon).", "r²SCAN relaxation, 3 runs (spin-polarised): from 16 s (8 atoms, 392 k-points, 7 steps) to 48 s (16 atoms, 196 k-points, 4 steps) on 16 vCPUs, summing to 84 s.", "r²SCAN single point, 7 runs (16 atoms, 128 k-points, spin-polarised, light settings): 13 s to 3.1 min each on 16 vCPUs, summing to 6.3 min.", "r²SCAN single point with band energies (16 atoms, 432 k-points, bands at 111 k-points, spin-polarised): 92 s on 16 vCPUs (Intel Xeon).", "r²SCAN single point with density of states (16 atoms, 100 k-points, 800-point k-mesh for the density of states, spin-polarised): 30 s on 16 vCPUs (Intel Xeon).", "r²SCAN+SOC single point with density of states (16 atoms, 100 k-points, 800-point k-mesh for the density of states): 36 s on 16 vCPUs (AMD EPYC).", "Together these used 3.8 vCPU-hours."]}}